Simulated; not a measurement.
{"formula": "Pt3CuZn2", "space_group": "P4/mmm", "property": "orbital make-up of the electronic states", "method": {"name": "r²SCAN, with Löwdin's projections of the states", "program": "our DFT code", "known_error": "In our tests on 61 crystals, our DFT code and VASP agreed within 0.05 eV on a centre and 1 point on a share nine times in ten, but another choice of orbitals often changes a share by 10 to 60% of itself, and typically moves a centre by 0.1 eV, or by 0.3 for an early metal's d and 0.7 for a metal's p."}, "notes": ["Our DFT code projects the states on free atoms' orbitals, made orthogonal by Löwdin's method, and our own script averages over energy, so counts and shares are approximate.", "A shell's centre is the mean energy of the middle 80% of its filled states, over all its element's atoms, and its marks are the means around their 10% and 90% points. Its count includes its share of the bonds, so a formally empty shell has one too.", "In our tests against measurement (in arXiv:1505.05245 and arXiv:2007.11150), r²SCAN put the d states of Zn and Cd 1.6 to 3.2 eV too high.", "Energies are from the Fermi level, and states are counted down to −12 eV, or −17 for Zn 3d. A shell may have gaps between its marks, so its centre is a mean and needn't be a level. Weight in a distant band can pull a mark far out, and the centre too.", "Densities of states are of both spins, and are converged to about 5%, except beside narrow peaks and in dips. Those at the Fermi level are averaged over about 0.1 eV, so beside a steep edge they take in its tail.", "These states are calculated without spin–orbit coupling, which would split Pt 5d."], "caution": "Some of these results are doubtful; see the notes after them.", "values": {"filled_shells": {"Pt 5d": {"electrons_per_atom": 9.3, "centre_eV": -3.17, "lower_mark_eV": -5.8, "upper_mark_eV": -1.1}, "Cu 3d": {"electrons_per_atom": 9.7, "centre_eV": -2.32, "lower_mark_eV": -4.3, "upper_mark_eV": -0.9}, "Zn 3d": {"electrons_per_atom": 10.0, "centre_eV": -7.29, "lower_mark_eV": -7.8, "upper_mark_eV": -6.1}}, "states_at_the_fermi_level_per_eV_per_atom": 0.28, "mean_states_per_eV_per_atom_in_ranges_from_the_fermi_level": {"−1.5 to 0 eV": 0.89, "−0.3 to 0 eV": 0.32, "0 to 0.3 eV": 0.27, "0 to 1.5 eV": 0.22}, "shares_at_the_fermi_level_percent": {"Pt 5d": 45, "Cu 3d": 12, "Zn 3d": 1, "the rest": 42}, "states_at_the_fermi_level_per_eV_per_atom_of_its_element": {"Pt 5d": 0.26, "Cu 3d": 0.2, "Zn 3d": 0.009}}, "structure": {"cell": {"a": 2.837, "c": 10.365}, "sites": [["Pt", "1a", 0, 0, 0], ["Pt", "2g", 0, 0, 0.3352], ["Cu", "1d", 0.5, 0.5, 0.5], ["Zn", "2h", 0.5, 0.5, 0.1699]], "relaxed_in": "r²SCAN", "starting_structure": "a calculated one from the Alexandria database"}, "ground_state": {"method": "r²SCAN", "program": "our DFT code", "energy_above_hull_meV_per_atom": 7, "magnetic_order": "none"}, "notes_on_the_results": {"notes": ["Within 1.5 eV of the Fermi level the density of states, per eV and atom and averaged over about 0.1 eV, is highest (1.72) at the lower end of that range. Within 1.5 eV of the Fermi level it is lowest (0.19) at +0.95 eV.", "The rest of the states lies in shells that aren't named, such as most elements' outer s, or in no orbital, as between the atoms. At the Fermi level it is so large that the named shells are a poor description. Most metals' empty p shells aren't projected on, so their neighbours' counts and shares take in part of that weight."]}, "run_times": {"this_property": ["Our DFT code, r²SCAN single point with density of states (6 atoms, 576 k-points, 3,703-point k-mesh for the density of states): 64 s on 4 vCPUs (Intel Xeon)."]}}